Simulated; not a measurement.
{"series": "Sharp joins of Ir and Mo", "what_changes": "their faces or their orientation, and with those the strains of the match", "about": "These values are gathered from the members' own records, and the series may have further members that aren't given here. A pair of members is compared in the methods that have both. The methods disagree on it if two put it in opposite orders, each by more than any stated margin, and it's otherwise too close to tell if one is within that margin. Signs are counted likewise. A percentage is null where the mean size is within the margin. Agreement between methods doesn't show that they're right.", "quantities": [{"quantity": "the specific resistance at 300 K, in fΩ m²", "methods_and_checks": ["Landauer transmission at zero bias between perfect leads, by plane-wave DFT, with every method on one structure. The value is 1/G − (1/G₁ + 1/G₂)/2, where G₁ and G₂ are the ballistic conductances of the two leads alone. This method missed its lab check. On sharp joins of 27 pairs of elemental metals, the main method differed from the resistances measured in cold, mostly sputtered multilayers by a factor of 1.8 on average, with 16 too high, and several off by over threefold. A magnet counted by a quarter of the sum of its two spins' resistances. Without the 4 pairs that mix most in those samples the mean factor was 1.6. Where two pairs' measurements differ by over 75%, it ordered them rightly 83% of the time. Through a layer of h-BN it was many orders of magnitude under the one measurement, whose transferred sheet may not have been in clean contact. We found no usable measurement for a conducting liner, a residue or a compound's join."], "members": [{"member": "Mo(001) | Ir(001)", "note": "10:13 cells of Mo:Ir, with their closest rows 15° apart and strains of up to 0.8%. Other forms, in r²SCAN: 1.37 (0.01 J/m² higher).", "r²SCAN": 1.41, "PBEsol": 1.33, "LAK": 1.53, "PBEsol+SOC": 1.35}, {"member": "Mo(110) | Ir(111)", "note": "14:15 cells of Mo:Ir, with their closest rows 11° apart and strains of up to 1.1%.", "r²SCAN": 0.972, "PBEsol": 0.912, "LAK": 1.05, "PBEsol+SOC": 0.955}, {"member": "Mo(110) | Ir(111), in a second orientation", "note": "11:12 cells of Mo:Ir, with their closest rows 13° apart and strains of up to 1.8%.", "r²SCAN": 0.992, "PBEsol": 0.925, "LAK": 1.07, "PBEsol+SOC": 0.961}], "agreement": {"margin": 0.02, "all methods": {"on_each_member's_sign": {"agree": 3, "disagree": 0}, "on_each_pair's_order": {"agree": 2, "disagree": 0, "too_close_to_tell": 1}}, "PBEsol against r²SCAN": {"on_each_member's_sign": {"agree": 3, "disagree": 0}, "on_each_pair's_order": {"agree": 2, "disagree": 0, "too_close_to_tell": 1}, "mean_difference": -0.069, "mean_absolute_difference_as_percent_of_the_mean_size": 6.1, "mean_absolute_difference_in_changes_between_members_as_percent_of_their_mean_size": 4.6}, "LAK against r²SCAN": {"on_each_member's_sign": {"agree": 3, "disagree": 0}, "on_each_pair's_order": {"agree": 2, "disagree": 0, "too_close_to_tell": 1}, "mean_difference": 0.092, "mean_absolute_difference_as_percent_of_the_mean_size": 8.2, "mean_absolute_difference_in_changes_between_members_as_percent_of_their_mean_size": 9.6}, "PBEsol+SOC against r²SCAN": {"on_each_member's_sign": {"agree": 3, "disagree": 0}, "on_each_pair's_order": {"agree": 2, "disagree": 0, "too_close_to_tell": 1}, "mean_difference": -0.036, "mean_absolute_difference_as_percent_of_the_mean_size": 3.2, "mean_absolute_difference_in_changes_between_members_as_percent_of_their_mean_size": 9.8}}}, {"quantity": "the work of adhesion (the least, where several interfaces were parted), in J/m²", "methods_and_checks": ["Plane-wave DFT, at 0 K, with the other methods as single points. Works of adhesion missed our lab check, on 12 similar pairs, nearly all with Cu. Clean cells at 0 K differed from the measurements, most of which were made hot, by 99% of their size on average (10 too high)."], "members": [{"member": "Mo(001) | Ir(001)", "note": "10:13 cells of Mo:Ir, with their closest rows 15° apart and strains of up to 0.8%.", "r²SCAN": 5.17, "PBEsol": 5.24, "RPBE": 4.35}, {"member": "Mo(110) | Ir(111)", "note": "14:15 cells of Mo:Ir, with their closest rows 11° apart and strains of up to 1.1%.", "r²SCAN": 5.22, "PBEsol": 5.44, "RPBE": 4.43}, {"member": "Mo(110) | Ir(111), in a second orientation", "note": "11:12 cells of Mo:Ir, with their closest rows 13° apart and strains of up to 1.8%.", "r²SCAN": 5.17, "PBEsol": 5.4, "RPBE": 4.39}], "agreement": {"margin": 0.05, "all methods": {"on_each_member's_sign": {"agree": 3, "disagree": 0}, "on_each_pair's_order": {"agree": 0, "disagree": 0, "too_close_to_tell": 3}}, "PBEsol against r²SCAN": {"on_each_member's_sign": {"agree": 3, "disagree": 0}, "on_each_pair's_order": {"agree": 0, "disagree": 0, "too_close_to_tell": 3}, "mean_difference": 0.173, "mean_absolute_difference_as_percent_of_the_mean_size": 3.3, "mean_absolute_difference_in_changes_between_members_as_percent_of_their_mean_size": null}, "RPBE against r²SCAN": {"on_each_member's_sign": {"agree": 3, "disagree": 0}, "on_each_pair's_order": {"agree": 0, "disagree": 0, "too_close_to_tell": 3}, "mean_difference": -0.797, "mean_absolute_difference_as_percent_of_the_mean_size": 15.4, "mean_absolute_difference_in_changes_between_members_as_percent_of_their_mean_size": null}}}]}